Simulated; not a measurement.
{"formula": "TaO2F", "space_group": "Imma", "property": "electronic permittivity and Born charges", "method": {"name": "HSE06 perturbation theory, with the ions held, on the structure from r²SCAN", "program": "dft", "known_error": "In our tests of HSE06 on 19 crystals without moments, the electronic permittivity was typically 2% from the measured one, and at worst 35% too low."}, "notes": ["The indices and the reflectance, at normal incidence, hold well below the gap and above the vibrations, and the polarisability is by Clausius and Mossotti's relation. A single permittivity is a mean over directions, and the single index and the reflectance follow from the mean electronic permittivity. The principal indices are listed lowest first, and the birefringence is their spread.", "Tensors have x along a and y in the plane of a and b, and a Born tensor is that of the atom at its site's listed position, with a row for each direction of the field. An element's sites are numbered in the structure's order.", "The structure's stability wasn't tested in HSE06.", "The values leave out spin–orbit coupling.", "The remaining notes are on the crystal's structure and ground state.", "In a wide-gap oxide of Ti, V, Nb, Ta, Mo or W, the gap in r²SCAN is typically 0 to 15% below the measured edge of absorption, by our tests.", "With spin–orbit coupling a gap in r²SCAN is usually too narrow, so it needn't be nearer the real one than the gap without."], "structure": {"cell": {"a": 5.615, "b": 7.666, "c": 5.637}, "sites": [["Ta", "4e", 0, 0.25, 0.0288], ["O", "4a", 0, 0, 0], ["O", "4c", 0.25, 0.25, 0.25], ["F", "4d", 0.25, 0.25, 0.75]], "relaxed_in": "r²SCAN", "starting_structure": "a calculated one from the Open Quantum Materials Database"}, "values": {"electronic_permittivity": 3.63, "refractive_index": 1.91, "principal_refractive_indices": [1.758, 1.878, 2.07], "birefringence": 0.312, "reflectance_below_the_gap": 0.097, "electronic_polarisability_Å3_per_formula_unit": 6.77, "electronic_permittivity_tensor": [[3.53, 0, 0], [0, 4.29, 0], [0, 0, 3.09]], "born_charges_e": [{"site": "Ta", "mean": 7.71, "tensor": [[7.49, 0, 0], [0, 9.27, 0], [0, 0, 6.35]]}, {"site": "O1", "mean": -3.18, "tensor": [[-1.15, 0, 0], [0, -7.17, -0.63], [0, -1.28, -1.21]]}, {"site": "O2", "mean": -2.92, "tensor": [[-4.57, 0, -3.12], [0, -1.19, 0], [-2.45, 0, -2.99]]}, {"site": "F", "mean": -1.61, "tensor": [[-1.77, 0, 1.19], [0, -0.91, 0], [1.31, 0, -2.15]]}]}, "ground_state": {"method": "r²SCAN", "program": "dft", "energy_above_hull_meV_per_atom": 38, "magnetic_order": "none"}, "notes_on_the_results": {"notes": ["The remaining notes are on the crystal's structure and ground state.", "The crystal lies 38 meV per atom above another structure of this formula, one from our own calculations in space group P3_121."]}, "run_times": {"this_property": ["HSE06 single point (8 atoms, 3×3×3 k-mesh): 7 s on 16 vCPUs (AMD EPYC).", "HSE06 DFPT permittivity and Born charges with their ground state (8 atoms, 3×3×3 k-mesh, further k-points of its own for the field's response): 67 s on 16 vCPUs (AMD EPYC).", "Together these used 20 vCPU-minutes."]}}